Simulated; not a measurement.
{"formula": "Cu2O", "space_group": "Cmcm", "property": "dielectric response", "method": {"name": "r²SCAN perturbation theory, at 0 K", "program": "dft"}, "notes": ["In our tests on crystals that have gaps under 1.5 eV and no Pb or Bi, the electronic permittivity was up to 40% off.", "Our six compounds of Cu had electronic permittivities 15 to 38% too high.", "The indices and the reflectance, at normal incidence, hold well below the gap and above the vibrations, and the polarisability is by Clausius and Mossotti's relation. A single permittivity is a mean over directions, and the single index and the reflectance follow from the mean electronic permittivity. The principal indices are listed lowest first, and the birefringence is their spread.", "Tensors have x along a and y in the plane of a and b, and a Born tensor is that of the atom at its site's listed position, with a row for each direction of the field. An element's sites are numbered in the structure's order.", "The listed frequencies are harmonic, at Γ and transverse, with each degenerate set given once. Stability away from Γ wasn't calculated.", "The remaining notes are on the crystal's structure and ground state.", "r²SCAN binds monovalent Cu in oxides too weakly against divalent Cu and the metal, by about 0.1 eV for each Cu atom in our test against measurement. So it makes Cu₂O unstable against CuO and Cu, though the real one is stable.", "r²SCAN puts Cu's and Ag's filled d levels too high, so such a compound's gap is typically 0.8 to 1.5 eV too narrow, and can close."], "caution": "Some of these results are doubtful; see the notes after them.", "values": {"static_permittivity": 8.79, "electronic_permittivity": 7.76, "ionic_permittivity": 1.03, "refractive_index": 2.78, "principal_refractive_indices": [2.768, 2.78, 2.807], "birefringence": 0.039, "reflectance_below_the_gap": 0.222, "electronic_polarisability_Å3_per_formula_unit": 6.48, "static_permittivity_tensor": [[8.25, 0, 0], [0, 9.14, 0], [0, 0, 8.98]], "electronic_permittivity_tensor": [[7.66, 0, 0], [0, 7.73, 0], [0, 0, 7.88]], "born_charges_e": [{"site": "Cu1", "mean": 0.72, "tensor": [[0.15, 0, 0], [0, 0.9, -0.63], [0, -0.63, 1.12]]}, {"site": "Cu2", "mean": 0.85, "tensor": [[1.52, 0, 0], [0, 0.57, 0], [0, 0, 0.46]]}, {"site": "O", "mean": -1.57, "tensor": [[-1.67, 0, 0], [0, -1.47, 0], [0, 0, -1.58]]}], "infrared_active_frequencies_cm-1": [113, 122, 140, 154, 181, 524, 591, 671], "permittivity_that_each_adds": [0.03, 0.07, 0.12, 0.0, 0.18, 0.22, 0.21, 0.2], "other_optical_frequencies_cm-1": [50, 96, 98, 121, 401, 497, 653], "highest_polar_longitudinal_frequency_cm-1": 697}, "measured": ["Measured on Cu2O (Pn-3m): electronic permittivity 6.46.", "Measured on Cu2O (Pn-3m): highest zone-centre phonon 79 meV (Γ4- (Γ15-) mode).", "Measured on Cu2O (cuprite, Pn-3m): highest zone-centre phonon 605 cm⁻¹ (single crystal, infrared reflectance with Kramers-Kronig transformation).", "Measured on Cu2O (cuprite, Pn-3m): refractive index 2.85 (mean visible light, rounded).", "Measured on Cu2O (amorphous): refractive index 2.963 (at 486 nm, artificial).", "Measured on Cu2O (cuprite, Pn-3m): refractive index 2.849 (298 K, red light).", "Measured on Cu2O (cuprite, Pn-3m): static permittivity 7.6 (at 1 MHz).", "Measured on Cu2O (Pn-3m): static permittivity 7.11."], "structure": {"cell": {"a": 3.692, "b": 7.215, "c": 5.888}, "sites": [["Cu", "4a", 0, 0, 0], ["Cu", "4c", 0, 0.311, 0.25], ["O", "4c", 0, 0.8437, 0.25]], "relaxed_in": "r²SCAN", "starting_structure": "a calculated one from the Open Quantum Materials Database"}, "ground_state": {"method": "r²SCAN", "program": "dft", "energy_above_hull_meV_per_atom": 120, "magnetic_order": "none"}, "notes_on_the_results": {"notes": ["The k-mesh may be coarse for the vibrations. It wasn't refined further, since a small error in their forces would change the static permittivity by under 4%.", "The least direct gap is only 1.21 eV in r²SCAN, whose gaps are usually too narrow, so the electronic permittivity and the figures that follow from it may be too large. In our tests r²SCAN's ε∞ was 7% above measurement in GaAs, but 29% in Cu₂O, whose band edge has d states.", "Of the 1.03 that the ions add to the mean permittivity, 0.22 comes from the vibration at 524 cm⁻¹ (kinetic energy 66% O and 34% Cu), 0.21 from that at 591 cm⁻¹ (74% O and 26% Cu) and 0.20 from that at 671 cm⁻¹ (82% O and 18% Cu). The lowest vibration that adds 0.1 or more is at 140 cm⁻¹ (87% Cu and 13% O), and adds 0.12. The polar vibrations' mean frequency, weighted by what each adds and taken over inverse squares, is 234 cm⁻¹. That leaves out those under 122 cm⁻¹, which together add only 0.03.", "The lowest optical vibration's kinetic energy is 79% Cu and 21% O, and the highest one's 82% O and 18% Cu.", "The structure's symmetry forbids piezoelectricity.", "The remaining notes are on the crystal's structure and ground state.", "Another structure of this formula, a measured one (COD 9007497) in space group Pn-3m, lies 93 meV per atom below the crystal."], "on_the_method": {"known_error": "In our tests against measurements, in r²SCAN, electronic permittivities over 5, in transition metals' compounds, were typically 16% too high (12 crystals), and static ones under 20 in those compounds were 13% off (10, mostly measured at room temperature)."}}, "run_times": {"this_property": ["r²SCAN DFPT Γ-point phonons, permittivity and Born charges with their ground state (6 atoms, 400 k-points, further k-points of its own for the field's response): 40 s on 16 vCPUs (AMD EPYC)."]}}